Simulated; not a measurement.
{"formula": "Sn2P2O7", "space_group": "P2_1/c", "property": "Seebeck coefficient against doping and temperature", "of": {"carriers": "holes"}, "method": {"name": "Boltzmann equation at a constant relaxation time, on HSE06's bands with spin–orbit coupling, as our own script fitted them to its levels and r²SCAN's", "program": "The DFT code and BoltzTraP2 26.3.1", "known_error": "In our only tests with gaps over 1 eV in r²SCAN, on three oxides and TiCoSb, whose gaps reach 2.2 eV, it fell short of all 14 measured coefficients, typically by a third. Our checks add no k-points between the lines that a note describes, so a value can occasionally be off by several times what they show, above all where many bands cross near an edge, as in a supercell."}, "notes": ["Each mass is that of one parabolic band with as many holes and the same conductivity or Seebeck coefficient.", "The values without an axis are for grains of all orientations side by side. In so low a symmetry the axes are the conductivity's principal ones, which are found anew at each doping and temperature.", "While one sign of carrier conducts, the coefficient depends on how the relaxation time changes with energy, and not on its length. The second set of values has scattering in proportion to the density of states, which in doped crystals missed measurements by more, nearly always falling short, and sometimes had the wrong sign.", "Doping only moves the Fermi level in the static crystal's bands, which is crude at 10²¹ per cm³. Phonon drag and polarons are left out, and whether the crystal can be so doped or so heated isn't calculated.", "The remaining notes are on the crystal's structure and ground state.", "The gap in r²SCAN is typically 20 to 30% too narrow, by our tests."], "caution": "Some of these results are doubtful; see the notes after them.", "values": {"net_doping_per_cm3": [1e+18, 1e+19, 1e+20, 1e+21], "seebeck_coefficient_microvolt_per_K": {"300 K": [633, 435, 247, 92], "600 K": [730, 532, 336, 151], "900 K": [774, 576, 378, 185]}, "seebeck_coefficient_with_scattering_by_density_of_states_microvolt_per_K": {"300 K": [552, 354, 169, 44], "600 K": [664, 466, 272, 110], "900 K": [736, 538, 342, 169]}, "seebeck_coefficient_by_axis_microvolt_per_K": {"best conducting": {"300 K": [634, 436, 248, 90], "600 K": [727, 528, 332, 145], "900 K": [770, 572, 374, 180]}, "second": {"300 K": [635, 437, 248, 96], "600 K": [733, 534, 338, 153], "900 K": [774, 575, 378, 183]}, "third": {"300 K": [626, 428, 241, 91], "600 K": [734, 536, 340, 163], "900 K": [786, 587, 390, 200]}}, "conductivity_over_relaxation_time_1e18_per_ohm_m_s": {"300 K": [0.018, 0.18, 1.8, 15], "600 K": [0.014, 0.14, 1.4, 12], "900 K": [0.012, 0.12, 1.2, 10]}, "conductivity_over_relaxation_time_by_axis_1e18_per_ohm_m_s": {"best conducting": {"300 K": [0.025, 0.25, 2.5, 21], "600 K": [0.019, 0.19, 1.9, 16], "900 K": [0.016, 0.16, 1.6, 14]}, "second": {"300 K": [0.02, 0.2, 2.0, 17], "600 K": [0.016, 0.16, 1.6, 14], "900 K": [0.014, 0.14, 1.3, 12]}, "third": {"300 K": [0.0088, 0.088, 0.84, 6.5], "600 K": [0.0067, 0.067, 0.66, 5.7], "900 K": [0.0057, 0.057, 0.57, 5.3]}}, "fermi_level_below_the_valence_band_top_eV": {"300 K": [-0.12, -0.06, 0.0, 0.1], "600 K": [-0.31, -0.19, -0.07, 0.07], "900 K": [-0.52, -0.35, -0.16, 0.04]}, "conductivity_mass_in_electron_masses": {"300 K": [1.6, 1.6, 1.6, 1.9], "600 K": [2.0, 2.0, 2.0, 2.3], "900 K": [2.4, 2.4, 2.4, 2.7]}, "seebeck_mass_in_electron_masses": {"300 K": [2.9, 3.0, 3.1, 3.3], "600 K": [3.1, 3.1, 3.1, 3.1], "900 K": [2.9, 2.9, 2.9, 2.8]}, "highest_power_factor_over_relaxation_time_1e10_W_per_m_K2_s": {"300 K": 15, "600 K": 28, "900 K": 36}, "doping_at_that_power_factor_per_cm3": {"300 K": 5e+20, "600 K": 8e+20, "900 K": 1e+21}, "seebeck_coefficient_at_that_power_factor_microvolt_per_K": {"300 K": 140, "600 K": 171, "900 K": 185}, "gap_of_these_bands_eV": 4.44}, "structure": {"cell": {"a": 5.227, "b": 9.661, "c": 7.443, "beta": 115.21}, "sites": [["Sn", "4e", 0.3535, 0.1178, 0.6408], ["P", "4e", 0.116, 0.6079, 0.3917], ["O", "2a", 0, 0, 0], ["O", "4e", 0.0846, 0.2302, 0.171], ["O", "4e", 0.1033, 0.5367, 0.2047], ["O", "4e", 0.4147, 0.6454, 0.5359]], "relaxed_in": "r²SCAN", "starting_structure": "a calculated one from the Materials Project"}, "ground_state": {"method": "r²SCAN", "program": "dft", "energy_above_hull_meV_per_atom": 16, "magnetic_order": "none"}, "notes_on_the_results": {"notes": ["The bands are r²SCAN's, corrected by a fit to HSE06's own levels at 37 k-points. Near the edges the fit misses a point that is left out of it by about 2 meV, on average.", "The bands have a gap of 4.44 eV.", "Within 0.3 eV of their top, the valence bands have maxima at a point near k = (0.18, 0, −0.48) (2 valleys) and at a point near k = (0.19, 0.5, 0.24) (2 valleys, 0.21 eV lower). Here k is in the reciprocal axes of the conventional cell. Valleys with a barrier of under 15 meV between them count as one. Where two bands cross, the interpolation can make the crossing look like a valley.", "The sums count the calculated bands' states within 1.2 eV of the band edges, with BoltzTraP2's limit on the Fermi function's argument (fd._FD_XMAX) set to 60. For the second set, our script finds the mean squared velocity at each energy in bins of 0.005 meV, on up to eight randomly shifted k-meshes.", "BoltzTraP2 interpolated the bands from 643 k-points that symmetry leaves distinct, and misses further points near the edges by about 1 meV. The crystal's lattice planes lie up to 9.7 Å apart, so each k-point near a band edge was put on a line of 12 across the zone, at right angles to those planes. As a check, the sums were repeated with lines of half as many, and with a Fourier series that is smoother from one line to the next, each time with other random shifts. That changes the given tables of Seebeck coefficients and conductivities by 3% or less, with a coefficient's size taken as at least 86 μV/K and at most 500.", "The highest power factor is sought among the dopings of 10¹⁷ to 10²¹ per cm³ that give the coefficient the carriers' own sign, and leave the Fermi level within 0.5 eV of the gap. At 900 K it is still rising at one of those limits.", "The remaining notes are on the crystal's structure and ground state.", "The crystal lies 16 meV per atom above another structure of this formula, a measured one (COD 4000542) in space group P-1."]}, "run_times": {"this_property": ["r²SCAN+SOC single point with band energies, 7 runs (22 atoms, 36 k-points): from 17 s (bands at 7 k-points) to 56 s (bands at 79 k-points) on 16 vCPUs, summing to 4.3 min.", "Gaussian-process model of a hybrid's correction to the bands, 3 runs: 2 s each on 4 vCPUs (AMD EPYC), summing to 6 s.", "HSE06+SOC single point with band energies, 3 runs (22 atoms, 12 k-points, light settings): from 55 s (bands at 9 k-points) to 66 s (bands at 12 k-points) on 32 vCPUs (AMD EPYC), summing to 3.0 min.", "r²SCAN+SOC single point with band energies, 4 runs (22 atoms, 36 k-points, bands at 90 k-points): 61 s to 2.4 min each on 16 vCPUs (Intel Xeon), summing to 5.7 min.", "BoltzTraP2, band interpolation and Boltzmann transport, 3 runs (22 atoms, 8 bands): from 15 s (643 irreducible k-points) to 20 s (368 irreducible k-points) on 4 vCPUs (AMD EPYC), summing to 50 s.", "BoltzTraP2, band interpolation and search for valleys (22 atoms, 8 bands, 289 irreducible k-points): 4 s on 4 vCPUs (AMD EPYC).", "Together these used 4.3 vCPU-hours."]}}